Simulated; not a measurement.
{"formula": "SrPd2Ge", "space_group": "P6_3/mmc", "property": "plasma frequency and Fermi velocity", "method": {"name": "r²SCAN", "program": "The DFT code and BoltzTraP2 26.3.1", "known_error": "In our tests on 28 metals, its plasma frequencies missed the measured ones by 13% in the median and were mostly too high, most of all in the magnets Fe and FeSn, at 1.7 and 2.6 times the measured."}, "notes": ["BoltzTraP2 interpolated the bands from 4303 irreducible k-points. The sums over the Fermi surface are at 300 K, without spin–orbit coupling. The plasma frequency is Drude's, unscreened. All electrons are taken to have one mean free path λ, which isn't calculated. Correlations that make electrons heavier are left out."], "structure": {"cell": {"a": 4.369, "c": 10.539}, "sites": [["Sr", "2c", "1/3", "2/3", 0.25], ["Pd", "4f", "1/3", "2/3", 0.5486], ["Ge", "2a", 0, 0, 0]], "relaxed_in": "r²SCAN", "starting_structure": "a calculated one from the Alexandria database"}, "values": {"plasma_frequency_eV": 6.06, "rms_fermi_velocity_1e5_m_per_s": 7.81, "resistivity_times_mean_free_path_1e-16_ohm_m2": 11.1, "lowest_plasma_frequency_eV": 2.27, "highest_plasma_frequency_eV": 7.25, "resistivity_times_mean_free_path_along_best_axis_1e-16_ohm_m2": 7.87, "resistivity_times_mean_free_path_along_worst_axis_1e-16_ohm_m2": 59.1}, "ground_state": {"method": "r²SCAN", "program": "dft", "energy_above_hull_meV_per_atom": 42, "magnetic_order": "none"}, "notes_on_the_results": {"notes": ["The plasma frequency is 7.25 eV in the ab plane and 2.27 along c, with a root mean square of 6.06. On their own k-mesh, these sums have 0.50 states per eV and atom at the Fermi level.", "The resistivity times λ is 7.87 × 10⁻¹⁶ Ω m² in the ab plane and 59.1 along c, with a harmonic mean of 11.1.", "The remaining notes are on the crystal's structure and ground state.", "Another structure of this formula, one from Alexandria in space group Pnma, lies 36 meV per atom below the crystal."]}, "run_times": {"this_property": ["r²SCAN single point with band energies, 2 runs (8 atoms, 324 k-points): 23 s (bands at 48 k-points) and 33 s (bands at 108 k-points) on 4 vCPUs (Intel Xeon).", "r²SCAN single point with band energies, 12 runs (8 atoms, 324 k-points): from 9 s (bands at 240 k-points) to 48 s (bands at 1,434 k-points) on 16 vCPUs, summing to 4.0 min.", "BoltzTraP2, band interpolation and Boltzmann transport, 5 runs (8 atoms): from 5 s (5 bands, 48 irreducible k-points) to 25 s (6 bands, 1,690 irreducible k-points) on 4 vCPUs (AMD EPYC), summing to 48 s.", "BoltzTraP2, band interpolation and Boltzmann transport (8 atoms, 6 bands, 4,303 irreducible k-points): 1.8 min on 32 vCPUs (Intel Xeon).", "Together these used 2.1 vCPU-hours."]}}